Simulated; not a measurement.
{"subject": "Diffusion of one Ti adatom on Co(0001) under 3% of biaxial tension", "series": ["Adatoms on Co(0001) under 3% of biaxial tension, in which the adatom changes", "Ti adatoms on Co(0001), under strain, in which the biaxial strain changes"], "substrate": "The cell has Co₆₄ and one adatom, in 10.36 × 10.36 Å at 60°, and is 22.0 Å high. It was cut from the hcp crystal (a = 2.516 Å in RPBE, and r²SCAN+rVV10's c/a of 1.626), with close-packed rows along x, and its lowest 32 atoms are held. In RPBE the slab's moments of over 0.3 μB are all parallel. The clean slab was relaxed in each semilocal method, also from one random shake, which found nothing lower by over 0.02 eV. No other reconstruction was tried, whatever the real face does.", "method": {"RPBE": "Plane-wave PAW in the DFT code, with a cutoff of 420 eV (the middle of a smooth one), 3 × 3 k-points centred on Γ, Gaussian smearing of 0.15 eV extrapolated to zero, and a dipole correction. Spin is collinear, with a free moment. Each site and saddle is converged to 0.03 eV/Å on DFT's own forces, and each saddle's DFT curvature along its path is negative or nearly zero, unless a doubt says otherwise. Forces had an SCF tolerance of 1e-6 eV an atom, which is looser than the default. Each energy had the default, and the program's search for lower electronic states. In a magnetic slab that search keeps the order of the slab's moments.", "r²SCAN+rVV10": "Converged in the same way at its own lattice constant (-2.1%), with a cutoff of 510 eV. Its points began at RPBE's, and it had no search of its own for other sites or paths.", "search": "The learned potential PET-OMat-S v1.0.0, corrected to this case's 11 RPBE points, proposed the structures. From 6 unlike places it found 2 sites and traced 2 paths between sites, and 5 exchanges with one surface atom, of which DFT followed the lowest if it came within about 0.6 eV of the hops. Every energy here is DFT's, but which sites a saddle joins, and the stability of each point in other directions, rest on that corrected potential. An exchange that DFT didn't follow can still end far below the adatom's lowest site.", "left_out": "The energies have no zero-point or thermal part, and no spin–orbit coupling. The cell is neutral, and the surface has no defects but those named."}, "known_errors": ["No measurement on a strained, capped, alloyed or partly covered metal was compared. Against 87 measured barriers on flat faces, mostly of metals, r²SCAN+rVV10's median error is 26% (0.08 eV), more often too high than too low, which misses our mark of 20%. Between cases that share an adatom or a substrate and differ by over 0.1 eV, it has the right order in 169 of 186 pairs, with a mean error of 47% of the mean difference. The measurements have errors too, and those of different laboratories sometimes differ severalfold. On the 67 that all three have, the median errors are 25% in r²SCAN+rVV10, 26% in PBEsol and 19% in RPBE.", "Against 26 measured adsorption energies of metal atoms, nearly all on metals, r²SCAN+rVV10's median error is 26% (0.53 eV; always guessing the measured median gives 15%), and it binds too strongly in 21. That misses our mark of 10%.", "A harder search from other starts, begun on another potential, was made for 24 random cases of this sort. It changed none of 31 barriers by over 0.03 eV, and 2 more had a value in only one of the searches. Rearranged structures are only met by chance, and it met one over 0.1 eV below the usual search's lowest in 1 of those cases. In one its lowest site was 1.6 eV (20%) higher.", "In 15 random cases on flat metals, two more layers with a finer k-mesh and more vacuum changed barriers by a mean of 0.01 eV (2% of their mean size) and at most 0.03 eV, and adsorption energies by a mean of 0.04 eV (1% or less of their mean size) and at most 0.14 eV. In 1 case the larger cell gave no barrier. In one more the two cells' lowest sites were unlike structures, 2.8 eV apart.", "In 11 random cases on flat metals, a wider cell changed barriers by a mean of 0.01 eV (3% of their mean size) and at most 0.07 eV, and adsorption energies by a mean of 0.04 eV (1% of their mean size) and at most 0.11 eV. In one more the two cells' lowest sites were unlike structures, 1.1 eV apart."], "meanings": "An adsorption energy is from the clean slab and the free atom, and is negative where the atom binds. A barrier for hopping is the highest saddle on the lowest route that was found from the adatom's lowest site to a copy of it, less that site's energy. A structure counts as rearranged, and not as a site, if an atom of the slab has left its place, or if the adatom lies over 2 Å below where it would touch the slab from above (by covalent radii).", "energies_eV": {"barrier for hopping, in the easiest direction": {"RPBE": 0.203, "r²SCAN+rVV10": 0.151}, "adsorption energy": {"RPBE": -4.809, "r²SCAN+rVV10": -4.915}}, "rates_per_second": {"about": "At 25, 100, 250 and 400 °C, for crossing one copy of that saddle from the site that its barrier counts from, by transition-state theory with no tunnelling or recrossing. Every method takes RPBE's prefactors, which treat the adatom alone, on a held slab, as a quantum harmonic oscillator. The prefactors haven't been checked against measurements, and an error of 0.1 eV in a barrier changes a rate 49-fold at 25 °C and 5.6-fold at 400 °C.", "hopping, in the easiest direction": {"prefactor": "4.1e12, 4.1e12, 4.1e12, 4.1e12 (from vibrations of 2.6, 2.6 and 7.2 THz at the site, and 1.7 and 7.0 THz across the saddle)", "note": "The barrier is under 3 kT from 400 °C in r²SCAN+rVV10. The motion is then no longer by separate hops, and the rate is only a scale.", "RPBE": "1.5e9, 7.4e9, 4.5e10, 1.2e11", "r²SCAN+rVV10": "1.1e10, 3.7e10, 1.4e11, 3.0e11"}}, "routes_in_RPBE": {"barrier for hopping, in the easiest direction": "Routes of this height span the whole plane. On the corrected potential one of them has 1 move, of 2.6 Å, and advances by (2.6, 0.0) Å."}, "sites_and_saddles_in_RPBE": {"lowest site": {"place": "an hcp hollow (above an atom of the second layer)", "nearest_neighbours_A": "1 Co at 2.27, 2 Co at 2.28", "height_over_the_clean_slab's_outermost_atom_A": 1.67, "most_displaced_atom_of_the_slab": "Co, by 0.06 Å", "adatom's_Bader_charge_e": 0.92, "adatom's_Hirshfeld_moment_muB_along_the_top_layer's": -1.18, "change_in_the_work_function_eV": -0.85, "atoms_around_the_adatom_A": "Ti 0.00 0.00 0.00; Co 0.00 1.55 -1.66; Co 1.34 -0.78 -1.66; Co -1.35 -0.78 -1.66; Co 2.56 1.47 -1.63; Co -2.56 1.48 -1.63; Co 0.00 -2.96 -1.63; Co 0.00 0.00 -3.59"}, "saddle of the hop": {"energy_over_the_lowest_site_eV": 0.203, "place": "an fcc hollow (above no atom of the second layer)", "nearest_neighbours_A": "2 Co at 2.30, 1 Co at 2.31", "height_over_the_clean_slab's_outermost_atom_A": 1.74, "most_displaced_atom_of_the_slab": "Co, by 0.04 Å", "adatom's_Bader_charge_e": 0.91, "adatom's_Hirshfeld_moment_muB_along_the_top_layer's": -1.3, "change_in_the_work_function_eV": -0.9, "adatom's_rough_share_of_the_motion_along_the_path": 0.92, "atoms_around_the_adatom_A": "Ti 0.00 0.00 0.00; Co 1.31 0.77 -1.73; Co -0.01 -1.52 -1.72; Co -1.33 0.77 -1.72; Co 2.56 -1.48 -1.71; Co -0.01 2.97 -1.71; Co -2.58 -1.48 -1.71; Co 1.29 -0.75 -3.68; Co -0.01 1.51 -3.68; Co -1.31 -0.75 -3.68"}}, "clean_surface": {"work_function_eV": {"RPBE": 4.61, "r²SCAN+rVV10": 4.91}, "top_layer's_d_band_centre_from_the_Fermi_level_eV": {"RPBE": {"Co": -1.32}}, "largest_Hirshfeld_moment_of_an_atom_muB": {"RPBE": 1.84, "r²SCAN+rVV10": 1.9}}, "free_atom": {"moment_muB": {"RPBE": 3.7, "r²SCAN+rVV10": 4.0}, "note": "Each is that method's lowest state, while the real atom has 2 unpaired electrons (by ASE's table)."}, "run_times": ["r²SCAN+rVV10 relaxation of a bulk metal in the DFT code (2 atoms): 14 s on 8 vCPUs (AMD EPYC).", "r²SCAN+rVV10 relaxation of a clean slab (64 atoms): 329 s on 16 vCPUs (AMD EPYC).", "RPBE relaxation of a bulk metal in the DFT code (2 atoms): 13 s on 8 vCPUs (AMD EPYC).", "RPBE relaxation of a clean slab, 2 runs (64 atoms): 28 to 183 s each on 16 vCPUs (AMD EPYC).", "search for sites and paths on the learned potential PET-OMat-S v1.0.0 (65 atoms): 85 s on 8 vCPUs (Intel Xeon).", "RPBE single points that steer the search in the DFT code, 2 runs (65 atoms): 237 to 546 s each on 16 vCPUs (AMD EPYC 9755, Intel Xeon).", "search for sites and paths on the learned potential PET-OMat-S v1.0.0, corrected to the DFT points so far, 2 runs (65 atoms): 148 to 310 s each on 8 vCPUs (AMD EPYC).", "RPBE points that settle a minimum, and its search for lower states, in the DFT code (65 atoms): 970 s on 16 vCPUs (Intel Xeon).", "RPBE points that settle a saddle, and its search for lower states, in the DFT code (65 atoms): 1,507 s on 16 vCPUs (Intel Xeon).", "RPBE single point of a clean slab, with the search for lower states, in the DFT code (64 atoms): 162 s on 16 vCPUs (AMD EPYC).", "RPBE states of a free atom in the DFT code (1 atoms): 65 s on 8 vCPUs (AMD EPYC).", "RPBE single points for the adatom's vibrations in the DFT code, 2 runs (65 atoms): 417 to 445 s each on 16 vCPUs (AMD EPYC 9755).", "r²SCAN+rVV10 single point of a clean slab, with the search for lower states, in the DFT code (64 atoms): 277 s on 16 vCPUs (AMD EPYC).", "r²SCAN+rVV10 states of a free atom in the DFT code (1 atoms): 75 s on 8 vCPUs (AMD EPYC).", "r²SCAN+rVV10 points that settle a minimum, and its search for lower states, in the DFT code (65 atoms): 565 s on 16 vCPUs (AMD EPYC).", "r²SCAN+rVV10 points that settle a saddle, and its search for lower states, in the DFT code (65 atoms): 1,237 s on 16 vCPUs (Intel Xeon)."]}